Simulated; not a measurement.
{"formula": "Rb3PbMn2F9", "space_group": "P-3m1", "property": "magnetic ground state among collinear orders", "method": {"name": "r²SCAN+U (U = 1.7 eV on Mn)", "program": "dft", "known_error": "On oxides and halides with a U in our tests, it told rightly whether a magnet has a net moment or is an antiferromagnet in 158 of 184, missed measured ordered moments by 0.3 μB on average, and gave an order to 10 of 11 that really have none. Its competing phases and elements may have used any of our builds. Put on one zero, their energies agreed within 0.13 meV per atom in nine of ten, but about one magnetic run in fifty ended in another state."}, "notes": ["The moments are spins alone, and a site's is that within a sphere whose radius is about 0.4 of its atom's shortest bond.", "The values with spin–orbit coupling rest on a further run, with no atom moved and the spins started along c. All the others leave it out.", "In our tests on five chlorides and bromides, the gap in r²SCAN with a U was up to 1.5 eV too narrow. We have tested no fluoride, whose gap may be several eV too narrow.", "With spin–orbit coupling a gap in r²SCAN+U is usually too narrow, so it needn't be nearer the real one than the gap without."], "caution": "Some of these results are doubtful; see the notes after them.", "values": {"magnetic_order": "antiferromagnetic", "kind_of_order_is_decided_in_this_method": true, "net_moment_μB_per_formula_unit": 0.0, "site_moments_μB": {"Mn": [4.23, -4.23]}, "with_spin_orbit": {"sizes_of_spin_moments_μB": {"Mn": 4.23}}, "without_it_on_the_same_k_points": {"sizes_of_spin_moments_μB": {"Mn": 4.23}}, "list_of_orders": [{"order": "the ground state's order (spins opposed in all of the Mn–Mn pairs at 4.28 Å and all at 6.50 Å)", "energy_meV_per_magnetic_atom": -11.5}, {"order": "spins opposed in all of the Mn–Mn pairs at 4.28 Å and none at 6.50 Å", "energy_meV_per_magnetic_atom": -10.8}, {"order": "spins opposed in 2/3 of the Mn–Mn pairs at 4.28 Å and 1/3 at 6.50 Å", "energy_meV_per_magnetic_atom": -7.9}, {"order": "spins opposed in 2/3 of the Mn–Mn pairs at 4.28 Å and 2/3 at 6.50 Å", "energy_meV_per_magnetic_atom": -7.1}, {"order": "parallel spins", "energy_meV_per_magnetic_atom": 0}]}, "structure": {"cell": {"a": 6.203, "c": 7.767}, "sites": [["Rb", "1a", 0, 0, 0], ["Rb", "2d", "1/3", "2/3", 0.3163], ["Pb", "1b", 0, 0, 0.5], ["Mn", "2d", "1/3", "2/3", 0.8492], ["F", "3e", 0.5, 0, 0], ["F", "6i", 0.1761, 0.8239, 0.6898]], "relaxed_in": "r²SCAN+U (U = 1.7 eV on Mn)", "starting_structure": "a calculated one from the Alexandria database"}, "ground_state": {"method": "r²SCAN+U", "program": "dft", "energy_above_hull_meV_per_atom": 25}, "notes_on_the_results": {"notes": ["By their coarse meshes of k-points, the list's energies can be several meV off.", "Spins are opposed in all of the Mn–Mn pairs at 4.28 Å and in none at 6.20 Å. The spins form alternating (001) layers, 2.3 to 5.4 Å apart. The pairs that F bridges at over 140° are Mn–F–Mn at 4.28 Å (180°), all opposed.", "This is the lowest state found from eight collinear starts. The list's distances and energies, per Mn, are from rougher runs with fewer k-points, on the structure relaxed from parallel spins. With the full k-points, and relaxed only where that promised a gain, this state lies 11.5 meV per Mn below parallel spins. Relaxing this order promised next to no gain, so its structure is the one to which the parallel start relaxed. The list leaves out further states, from −4.3 up."]}}